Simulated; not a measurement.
{"formula": "CaMgZn2O4", "space_group": "I-42m", "property": "band gap", "method": {"name": "HSE06, without phonons or spin–orbit coupling, but for the values that name the coupling", "program": "dft", "known_error": "In our tests on 31 oxides and halides of Zn, Cd, Ga, In, Ge, Sn or Sb, HSE06's gap was nearly always narrower than the measured one, by 0.55 eV on average."}, "notes": ["Coordinates of k are in the reciprocal axes of the conventional cell."], "structure": {"cell": {"a": 4.887, "c": 8.63}, "sites": [["Ca", "2a", 0, 0, 0], ["Mg", "2b", 0, 0, 0.5], ["Zn", "4d", 0, 0.5, 0.25], ["O", "8i", 0.227, 0.227, 0.3643]], "relaxed_in": "r²SCAN", "starting_structure": "a calculated one from the Alexandria database"}, "values": {"band_gap_eV": 3.61, "gap_type": "indirect", "valence_top_at": "zone-boundary point k = (0.5, 0.5, 0)", "conduction_bottom_at": "Γ", "least_direct_gap_eV": 3.66, "least_direct_gap_at": "Γ", "band_gap_with_spin_orbit_eV": 3.61}, "ground_state": {"method": "r²SCAN", "program": "dft", "energy_above_hull_meV_per_atom": 115, "band_gap_eV": 2.46, "magnetic_order": "none"}, "notes_on_the_results": {"notes": ["Spin–orbit coupling doesn't change the gap in r²SCAN on this structure, and so is taken not to change HSE06's."]}, "run_times": {"this_property": ["HSE06 single point with band energies (8 atoms, 5×5×5 k-mesh, bands at 4 k-points): 14 s on 16 vCPUs (AMD EPYC).", "r²SCAN+SOC single point with band energies (8 atoms, 5×5×5 k-mesh, with a search for the band edges over many further k-points): 11 s on 16 vCPUs (AMD EPYC).", "Together these used 6.7 vCPU-minutes.", "Of these, the runs added for a study of the band edges with spin–orbit coupling (methods run: r²SCAN+SOC) used 2.9 vCPU-minutes.", "A calculation may also rest on runs that weren't added for it."]}}